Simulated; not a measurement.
{"material": "amorphous SiO₂/largely crystalline HfO₂ with an oxide layer of 75% Po and 25% La", "family": "dipole layers between amorphous silica and largely crystalline hafnia", "design": {"dopant": "La", "codopant": "Po", "share": 75}, "added_cations_1e14_per_cm2": {"La": 1.81, "Po": 5.44}, "method": "Learned potentials made this structure. NEP89 quenched the two films, and PET-MAD relaxed them, and then, with every mass set to 25 u, melted the middle of the stack at 5000 K, held it at 3200 K for 4.5 ps, cooled it to 1400 K in 9 ps and then to 100 K, and relaxed it. r²SCAN at 500 eV (PAW, Γ point, dipole correction) then relaxed it for up to 12 steps, towards 0.12 eV/Å. Atoms tagged 0 stayed where the potentials put them, and those tagged 2 moved as one body. The undoped stacks' and crystalline oxides' values were calculated beforehand in the DFT code, with the same PAW files. A threshold shift is the vacuum step of a blank, which is the same stack with a layer of HfO₂, less this stack's.", "check_against_measurements": "This method missed its check: for six elements, differences between mean shifts were 0.32 V off, where 0.25 was allowed and predicting no change gives 0.44. That supports a large change's direction, and not its size. The other quantities are unchecked. No measured shift was compared for Po.", "limits": "There is no silicon channel, gate metal or fixed charge, and the layer was put at the interface by hand. The potentials have no explicit long-range electrostatics. PET-MAD's energies favour large dipoles more than r²SCAN's do, so it probably exaggerates differences between layers. The slab's free faces can set its gap. The melt's height is fixed by an assumed volume for each oxide, which the added thickness mostly repeats.", "note": "This is one small glass. Its step scatters from glass to glass by 0.6 to 1.2 V, depending on the layer, so only the mean of many is a prediction. A state's shares are as the DFT code divides it among the atoms, and another division would give other shares.", "zero_of_the_shifts": "The blank only adds HfO₂ to HfO₂, which should shift nothing, yet its vacuum step lies 0.26 ± 0.05 V from that of the stack with no layer, for an unknown cause. So the zero of these shifts is unsure by about that much, and those from the blank were mostly more negative than the measured ones.", "threshold_shift_of_all_cells_V": {"mean": -0.697, "standard_error": 0.066, "cells": 127, "mean_from_the_stack_with_no_layer": -0.438}, "r2SCAN": {"vacuum_step_hafnia_less_silica_eV": -0.705, "slab_gap_eV": 2.984, "highest_filled_state_shares": {"O": 0.94, "Si": 0.0, "Hf": 0.03, "Po": 0.03, "La": 0.0}, "lowest_empty_state_shares": {"O": 0.48, "Si": 0.03, "Hf": 0.01, "Po": 0.47, "La": 0.0}, "threshold_shift_V": -1.119, "largest_force_left_eV_per_angstrom": 0.337, "dopants": {"La": {"effective_coordination_number": 5.41, "oxygen_bond_angstrom": 2.441, "share_of_its_oxygens_on_Si": 0.5, "share_of_its_oxygens_on_Hf": 0.4}, "Po": {"effective_coordination_number": 3.92, "oxygen_bond_angstrom": 2.09, "share_of_its_oxygens_on_Si": 0.26, "share_of_its_oxygens_on_Hf": 0.61}}, "Si_O_Si_bridges": 43, "oxygens_on_one_Si": 10, "O_O_bonds": 0}, "structure_from_the_learned_potentials": {"cell_angstrom": [10.5, 10.5, 30.0], "elements": "O Si O O O O O O Si Si O O O Si O O O Si O O Si O O O Si Si O Si Si Si Si O O O O O O Si Si O Si O Si O O O O O Si Si O O O Si O O O Si O O Si O Si O O Si Si O O O O O Hf O O O Hf O O O O O O O O O Hf O Hf O O O O O O O Hf O O O O O Hf O Hf O O O Hf O Hf Hf Hf O O O Hf O Hf Hf O O O Hf Hf O Hf O Hf O O Hf O O O Hf O Hf Hf Hf O Hf O O Po O O O O Po O Po O Po O La O La O O O O O O Po O Po", "tags": "11000011000111110101000110110001100010001001010111000100100101010110100021211122221122221212212211122111121222221212111121122122212211111212211111111111111111111111111", "positions_angstrom": [[1.809, 4.853, 13.854], [0.685, 1.243, 9.532], [7.84, 9.416, 5.939], [8.157, 5.403, 7.728], [1.144, 0.239, 6.186], [3.814, 4.537, 5.926], [7.894, 8.947, 10.145], [6.96, 0.834, 9.847], [5.002, 1.686, 6.461], [2.759, 5.348, 6.889], [5.724, 2.92, 5.715], [8.145, 2.745, 11.706], [3.647, 3.246, 14.306], [6.155, 0.75, 14.015], [10.239, 0.219, 12.767], [6.311, 3.729, 15.578], [7.448, 3.324, 9.237], [9.584, 3.379, 11.283], [1.737, 1.59, 8.308], [7.676, 0.745, 14.557], [8.158, 5.497, 6.101], [0.932, 2.723, 5.988], [3.029, 6.828, 6.307], [9.275, 4.7, 10.256], [0.599, 9.848, 11.732], [9.995, 9.21, 8.991], [10.276, 8.752, 10.635], [3.428, 4.828, 14.158], [6.322, 9.556, 6.505], [4.019, 7.942, 6.923], [8.679, 4.283, 8.778], [5.151, 5.707, 10.327], [10.365, 6.564, 12.448], [1.177, 5.092, 6.788], [6.14, 9.698, 8.123], [0.122, 8.522, 5.943], [6.005, 2.082, 13.112], [4.744, 5.787, 8.785], [5.435, 4.437, 6.17], [9.903, 0.354, 9.041], [5.408, 5.78, 11.935], [5.652, 0.36, 5.845], [0.051, 3.935, 6.566], [6.51, 4.648, 12.302], [9.838, 3.474, 7.96], [5.549, 2.784, 10.68], [8.956, 8.503, 7.979], [1.465, 8.825, 12.616], [2.786, 9.396, 13.389], [6.287, 2.207, 9.347], [4.578, 7.365, 8.36], [5.369, 8.294, 6.091], [9.338, 4.465, 5.612], [5.378, 8.795, 12.16], [8.583, 6.984, 5.7], [2.973, 9.179, 6.832], [0.071, 2.483, 10.353], [1.333, 9.26, 6.789], [5.412, 1.902, 8.006], [4.122, 5.544, 12.857], [9.041, 8.372, 6.357], [5.088, 0.751, 15.217], [1.845, 1.586, 6.688], [4.522, 1.213, 18.781], [5.596, 4.886, 7.732], [6.56, 3.035, 11.963], [6.598, 9.776, 9.675], [3.397, 1.702, 6.278], [6.108, 7.275, 12.194], [3.217, 5.222, 8.472], [0.969, 8.95, 8.346], [6.674, 5.241, 5.471], [6.484, 7.808, 24.102], [3.05, 7.998, 17.427], [10.44, 6.069, 24.476], [4.222, 6.166, 20.815], [9.16, 10.055, 14.553], [9.436, 2.903, 20.795], [2.382, 9.565, 24.523], [5.187, 9.557, 24.472], [2.701, 4.31, 22.699], [10.481, 4.321, 22.513], [3.894, 2.722, 20.882], [6.654, 2.896, 20.111], [2.383, 6.06, 24.517], [7.956, 0.811, 22.712], [6.482, 0.808, 24.099], [7.628, 9.562, 24.529], [0.87, 4.018, 20.706], [10.487, 0.812, 22.516], [2.558, 5.806, 18.261], [10.433, 2.573, 24.467], [2.706, 0.81, 22.708], [3.5, 9.689, 20.867], [5.237, 7.802, 22.514], [7.959, 7.815, 22.718], [3.04, 0.937, 20.126], [1.442, 2.167, 20.824], [0.017, 3.89, 16.161], [5.23, 4.307, 22.506], [2.376, 2.564, 24.518], [10.455, 0.91, 15.399], [6.577, 0.705, 19.446], [9.59, 9.499, 20.888], [4.45, 6.372, 17.235], [10.489, 7.826, 22.523], [9.093, 5.649, 18.216], [7.953, 4.316, 22.706], [3.821, 6.059, 22.989], [7.624, 2.562, 24.518], [9.071, 6.065, 23.002], [1.233, 4.314, 24.096], [0.515, 5.668, 17.578], [5.236, 0.804, 22.511], [6.442, 10.177, 17.743], [5.186, 6.053, 24.468], [6.086, 7.635, 20.478], [8.584, 0.9, 19.216], [9.585, 7.638, 20.087], [8.204, 4.279, 19.73], [5.182, 2.56, 24.465], [0.435, 6.497, 15.783], [5.309, 8.23, 16.14], [1.239, 7.815, 24.106], [1.233, 0.814, 24.101], [0.521, 7.469, 18.763], [3.822, 9.561, 22.995], [7.629, 6.058, 24.527], [9.066, 2.565, 22.993], [4.806, 4.552, 18.272], [10.438, 9.573, 24.487], [3.817, 2.561, 22.988], [1.269, 0.429, 19.087], [6.734, 5.569, 20.292], [9.263, 5.832, 20.879], [7.11, 8.389, 17.289], [8.552, 8.868, 16.055], [6.479, 4.309, 24.094], [10.217, 0.86, 20.324], [9.075, 9.565, 23.007], [2.707, 7.813, 22.711], [5.113, 4.218, 20.239], [0.546, 3.914, 18.746], [2.867, 0.469, 13.137], [0.293, 2.072, 17.15], [6.06, 9.903, 13.085], [2.728, 9.091, 14.981], [6.403, 9.62, 20.569], [1.397, 0.286, 10.658], [3.911, 9.638, 16.573], [5.2, 7.605, 18.781], [7.821, 4.742, 16.36], [3.832, 5.516, 15.555], [10.387, 5.391, 14.119], [10.402, 3.623, 12.641], [4.54, 2.73, 16.593], [1.526, 5.917, 20.782], [1.595, 2.103, 13.889], [2.173, 2.102, 16.469], [6.595, 6.301, 16.906], [5.366, 9.3, 10.622], [7.854, 7.919, 19.192], [8.61, 8.576, 13.188], [3.922, 8.474, 12.696], [8.674, 7.47, 11.586], [7.816, 3.447, 17.884], [2.579, 7.297, 19.722]]}, "structure_after_r2SCAN": {"cell_angstrom": [10.5, 10.5, 30.0], "elements": "O Si O O O O O O Si Si O O O Si O O O Si O O Si O O O Si Si O Si Si Si Si O O O O O O Si Si O Si O Si O O O O O Si Si O O O Si O O O Si O O Si O Si O O Si Si O O O O O Hf O O O Hf O O O O O O O O O Hf O Hf O O O O O O O Hf O O O O O Hf O Hf O O O Hf O Hf Hf Hf O O O Hf O Hf Hf O O O Hf Hf O Hf O Hf O O Hf O O O Hf O Hf Hf Hf O Hf O O Po O O O O Po O Po O Po O La O La O O O O O O Po O Po", "tags": "11000011000111110101000110110001100010001001010111000100100101010110100021211122221122221212212211122111121222221212111121122122212211111212211111111111111111111111111", "positions_angstrom": [[1.889, 5.055, 13.611], [0.699, 1.229, 9.523], [7.84, 9.416, 5.939], [8.157, 5.403, 7.728], [1.144, 0.239, 6.186], [3.814, 4.537, 5.926], [8.0, 9.02, 10.117], [6.96, 0.852, 9.842], [5.002, 1.686, 6.461], [2.759, 5.348, 6.889], [5.724, 2.92, 5.715], [8.195, 2.712, 11.665], [3.647, 3.342, 14.189], [6.304, 0.777, 13.951], [10.308, 0.167, 12.689], [6.337, 3.942, 15.276], [7.448, 3.324, 9.237], [9.624, 3.373, 11.264], [1.737, 1.59, 8.308], [7.823, 0.813, 14.492], [8.158, 5.497, 6.101], [0.932, 2.723, 5.988], [3.029, 6.828, 6.307], [9.29, 4.688, 10.247], [0.714, 9.817, 11.681], [9.995, 9.21, 8.991], [10.364, 8.741, 10.612], [3.463, 4.928, 14.028], [6.322, 9.556, 6.505], [4.019, 7.942, 6.923], [8.679, 4.283, 8.778], [5.247, 5.732, 10.289], [10.452, 6.545, 12.267], [1.177, 5.092, 6.788], [6.14, 9.698, 8.123], [0.122, 8.522, 5.943], [6.071, 2.104, 13.066], [4.744, 5.787, 8.785], [5.435, 4.437, 6.17], [9.903, 0.354, 9.041], [5.536, 5.813, 11.883], [5.652, 0.36, 5.845], [0.051, 3.935, 6.566], [6.639, 4.678, 12.229], [9.838, 3.474, 7.96], [5.563, 2.814, 10.674], [8.956, 8.503, 7.979], [1.616, 8.826, 12.567], [2.897, 9.464, 13.37], [6.282, 2.214, 9.342], [4.578, 7.365, 8.36], [5.369, 8.294, 6.091], [9.338, 4.465, 5.612], [5.502, 8.81, 12.163], [8.583, 6.984, 5.7], [2.973, 9.179, 6.832], [0.122, 2.477, 10.349], [1.333, 9.26, 6.789], [5.412, 1.902, 8.006], [4.233, 5.591, 12.759], [9.041, 8.372, 6.357], [5.219, 0.794, 15.14], [1.845, 1.586, 6.688], [4.486, 1.282, 18.589], [5.596, 4.886, 7.732], [6.626, 3.057, 11.922], [6.659, 9.785, 9.661], [3.397, 1.702, 6.278], [6.228, 7.292, 12.172], [3.217, 5.222, 8.472], [0.969, 8.95, 8.346], [6.674, 5.241, 5.471], [6.358, 7.883, 23.852], [3.207, 8.196, 17.403], [10.315, 6.144, 24.225], [3.944, 6.128, 20.6], [9.288, 10.081, 14.523], [9.413, 3.04, 20.476], [2.257, 9.64, 24.272], [5.062, 9.632, 24.221], [2.575, 4.385, 22.448], [10.356, 4.396, 22.262], [3.757, 2.83, 20.632], [6.555, 2.965, 19.943], [2.257, 6.135, 24.266], [7.831, 0.886, 22.461], [6.357, 0.883, 23.848], [7.503, 9.637, 24.278], [0.832, 4.092, 20.484], [10.362, 0.887, 22.265], [2.631, 5.955, 18.046], [10.307, 2.648, 24.216], [2.581, 0.885, 22.457], [3.371, 9.769, 20.598], [5.112, 7.877, 22.263], [7.834, 7.89, 22.467], [2.957, 1.043, 19.885], [1.346, 2.226, 20.651], [0.205, 3.971, 15.919], [5.104, 4.382, 22.256], [2.251, 2.639, 24.267], [10.602, 0.922, 15.28], [6.533, 0.821, 19.292], [9.62, 9.56, 20.627], [4.514, 6.517, 17.076], [10.364, 7.901, 22.272], [9.246, 5.552, 18.138], [7.828, 4.391, 22.455], [3.695, 6.134, 22.739], [7.498, 2.637, 24.267], [8.946, 6.14, 22.751], [1.107, 4.389, 23.845], [0.625, 5.756, 17.426], [5.11, 0.879, 22.26], [6.396, 10.208, 17.627], [5.06, 6.128, 24.217], [6.238, 7.762, 20.343], [8.509, 1.011, 19.022], [9.811, 7.63, 19.961], [8.081, 4.39, 19.563], [5.056, 2.635, 24.214], [0.513, 6.626, 15.64], [5.412, 8.311, 16.009], [1.113, 7.89, 23.855], [1.108, 0.889, 23.85], [0.537, 7.69, 18.401], [3.697, 9.636, 22.744], [7.503, 6.133, 24.276], [8.941, 2.64, 22.742], [4.833, 4.658, 18.045], [10.313, 9.648, 24.236], [3.692, 2.636, 22.737], [1.205, 0.595, 18.803], [6.594, 5.639, 20.144], [9.06, 5.922, 20.713], [7.211, 8.44, 17.232], [8.663, 8.948, 16.046], [6.353, 4.384, 23.844], [10.152, 0.931, 20.087], [8.95, 9.64, 22.756], [2.582, 7.888, 22.46], [4.998, 4.318, 20.023], [0.883, 3.906, 18.475], [2.958, 0.515, 13.007], [0.444, 2.17, 17.003], [6.256, 9.923, 13.028], [2.823, 9.278, 14.972], [6.458, 9.744, 20.439], [1.466, 0.268, 10.596], [4.11, 9.801, 16.495], [5.319, 7.674, 18.68], [7.831, 4.824, 16.179], [3.855, 5.619, 15.426], [10.5, 5.464, 14.033], [10.422, 3.632, 12.625], [4.61, 2.911, 16.391], [1.104, 6.171, 20.333], [1.632, 2.131, 13.746], [2.298, 2.115, 16.337], [6.701, 6.388, 16.797], [5.449, 9.274, 10.618], [7.988, 7.939, 19.104], [8.754, 8.477, 13.257], [4.077, 8.524, 12.783], [8.794, 7.487, 11.585], [7.628, 3.577, 17.696], [2.576, 7.454, 19.493]]}, "run_times": ["melt and quench of 2 cells with the learned potential PET-MAD, 64 runs (167 atoms): 2,121 to 5,614 s each on 4 vCPUs (AMD EPYC, Intel Xeon).", "r²SCAN relaxation, 128 runs (167 atoms): 525 to 2,650 s each on 16 vCPUs (AMD EPYC, Intel Xeon).", "HSE06 single point, 4 runs (167 atoms): 605 to 1,013 s each on 16 vCPUs (AMD EPYC)."]}